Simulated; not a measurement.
{"formula": "Sc6In2O", "space_group": "Fm-3m", "property": "relaxed structure and formation energy", "method": {"name": "r²SCAN", "program": "dft", "known_error": "On alloys and other crystals with few anions or none in our tests, it missed measured formation enthalpies by 0.05 eV per atom and volumes by 1.5% on average. Its competing phases and elements may have used one too. Put on one zero, their energies agreed within 0.13 meV per atom in nine of ten, but about one magnetic run in fifty ended in another state."}, "notes": ["A learned potential took the relaxation's first steps, and DFT finished it. No distortion of lower symmetry was looked for, except any that an order of spins or orbitals brings, so the crystal may be unstable against one.", "The hull is built from a list of measured and predicted phases of these elements, in the same method. Most of those were relaxed by a learned potential and then loosely by DFT, which in a few left the potential's cell as it was.", "In our tests the cohesive energies of 22 transition metals missed by 0.4 eV per atom on average, and a compound carries its elements' errors in proportion.", "The states at the Fermi level are averaged over about 0.1 eV.", "The formation energy is relative to hcp Sc (ferromagnetic in r²SCAN, unlike the real metal; the moments lower it by about 40 meV per atom), tetragonal In and O₂ molecules.", "Our list of phases has no other structure of this formula, so none was compared.", "r²SCAN can give a metal moments that are too large, or that the real one lacks, and can choose the wrong order."], "values": {"formation_energy_eV_per_atom": -1.041, "energy_above_hull_meV_per_atom": 24, "cohesive_energy_eV_per_atom": 4.58, "band_gap_eV": 0.0, "states_at_fermi_level_per_eV_per_atom": 0.72, "unenhanced_sommerfeld_coefficient_mJ_per_K2_per_mol_of_atoms": 1.7, "density_g_per_cm3": 4.73, "volume_Å3_per_atom": 20.12, "magnetic_order": "ferromagnetic", "kind_of_order_is_decided_in_this_method": true, "net_moment_μB_per_formula_unit": 3.8, "dimensions_of_bonding": 3, "is_polar": false, "nearest_neighbours_Å": {"Sc–O": 2.25, "Sc–In": 3.18}, "neighbours": {"Sc": "1 O at 2.25 Å, 8 Sc (4 at 3.17 and 4 at 3.18 Å) and 4 In at 3.18 Å", "In": "12 Sc at 3.18 Å [cuboctahedron]", "O": "6 Sc at 2.25 Å [OSc₆ octahedron]"}, "lowest_mixture_of_other_formulas": [{"formula": "Sc3InO", "space_group": "Pm-3m", "share_of_atoms": 0.556, "formation_energy_eV_per_atom": -1.612, "structure_is_from": "OQMD"}, {"formula": "Sc3In", "space_group": "P6_3/mmc", "share_of_atoms": 0.444, "formation_energy_eV_per_atom": -0.382, "structure_is_from": "the Materials Project"}], "energy_above_that_mixture_meV_per_atom": 24}, "structure": {"cell": {"a": 8.981}, "sites": [["Sc", "24e", 0.2504, 0, 0], ["In", "8c", 0.25, 0.25, 0.25], ["O", "4a", 0, 0, 0]], "relaxed_in": "r²SCAN", "before_relaxation": {"source": "a calculated one from the Alexandria database", "space_group": "Fm-3m", "cell": {"a": 9.011}, "sites": [["Sc", "24e", 0.2472, 0, 0], ["In", "8c", 0.25, 0.25, 0.25], ["O", "4a", 0, 0, 0]]}}, "notes_on_the_results": {"notes": ["The relaxed crystal is itself among the listed phases, one from Alexandria."]}, "run_times": {"relaxation_and_ground_state": ["The learned potential PET-MAD, first guess at the structure, which DFT may not use (9 atoms): 13 s on 4 vCPUs (AMD EPYC).", "r²SCAN single point, 6 runs (9 atoms): from 6 s (6×6×6 k-mesh, light settings) to 40 s (6×6×6 k-mesh, spin-polarised, light settings) on 4 vCPUs (AMD EPYC), summing to 84 s.", "r²SCAN single point, 7 runs (18 atoms, spin-polarised): from 5 s (108 k-points, light settings) to 16 s (256 k-points) on 16 vCPUs (AMD EPYC), summing to 71 s.", "r²SCAN relaxation, 3 runs (spin-polarised): from 8 s (9 atoms, 6×6×6 k-mesh, 4 steps) to 15 s (18 atoms, 108 k-points, 5 steps) on 16 vCPUs (AMD EPYC), summing to 37 s.", "r²SCAN relaxation (9 atoms, 6×6×6 k-mesh, 4 steps): 10 s on 4 vCPUs (AMD EPYC).", "r²SCAN single point (9 atoms, 6×6×6 k-mesh, spin-polarised, light settings): 49 s on 4 vCPUs (AMD EPYC).", "r²SCAN single point with band energies (9 atoms, 8×8×8 k-mesh, bands at 68 k-points, spin-polarised): 10 s on 16 vCPUs (AMD EPYC).", "Together these used 42 vCPU-minutes."]}}